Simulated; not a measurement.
{"material": "amorphous SiO₂/largely crystalline HfO₂ with an oxide layer of 75% Nb and 25% Te", "family": "dipole layers between amorphous silica and largely crystalline hafnia", "design": {"dopant": "Te", "codopant": "Nb", "share": 75}, "added_cations_1e14_per_cm2": {"Nb": 5.44, "Te": 1.81}, "method": "Learned potentials made this structure. NEP89 quenched the two films, and PET-MAD relaxed them, and then, with every mass set to 25 u, melted the middle of the stack at 5000 K, held it at 3200 K for 4.5 ps, cooled it to 1400 K in 9 ps and then to 100 K, and relaxed it. r²SCAN at 500 eV (PAW, Γ point, dipole correction) then relaxed it for up to 12 steps, towards 0.12 eV/Å. Atoms tagged 0 stayed where the potentials put them, and those tagged 2 moved as one body. The undoped stacks' and crystalline oxides' values were calculated beforehand in the DFT code, with the same PAW files. A threshold shift is the vacuum step of a blank, which is the same stack with a layer of HfO₂, less this stack's.", "check_against_measurements": "This method missed its check: for six elements, differences between mean shifts were 0.32 V off, where 0.25 was allowed and predicting no change gives 0.44. That supports a large change's direction, and not its size. The other quantities are unchecked. No measured shift was compared for Nb. No measured shift was compared for Te.", "limits": "There is no silicon channel, gate metal or fixed charge, and the layer was put at the interface by hand. The potentials have no explicit long-range electrostatics. PET-MAD's energies favour large dipoles more than r²SCAN's do, so it probably exaggerates differences between layers. The slab's free faces can set its gap. The melt's height is fixed by an assumed volume for each oxide, which the added thickness mostly repeats.", "note": "This is one small glass. Its step scatters from glass to glass by 0.6 to 1.2 V, depending on the layer, so only the mean of many is a prediction. A state's shares are as the DFT code divides it among the atoms, and another division would give other shares.", "zero_of_the_shifts": "The blank only adds HfO₂ to HfO₂, which should shift nothing, yet its vacuum step lies 0.26 ± 0.05 V from that of the stack with no layer, for an unknown cause. So the zero of these shifts is unsure by about that much, and those from the blank were mostly more negative than the measured ones.", "threshold_shift_of_all_cells_V": {"mean": -0.487, "standard_error": 0.064, "cells": 126, "mean_from_the_stack_with_no_layer": -0.21}, "r2SCAN": {"vacuum_step_hafnia_less_silica_eV": -1.18, "slab_gap_eV": 3.532, "highest_filled_state_shares": {"O": 0.93, "Si": 0.0, "Hf": 0.07, "Nb": 0.01, "Te": 0.0}, "lowest_empty_state_shares": {"O": 0.32, "Si": 0.0, "Hf": 0.05, "Nb": 0.58, "Te": 0.05}, "threshold_shift_V": -0.34, "largest_force_left_eV_per_angstrom": 0.105, "dopants": {"Nb": {"effective_coordination_number": 4.86, "oxygen_bond_angstrom": 1.929, "share_of_its_oxygens_on_Si": 0.12, "share_of_its_oxygens_on_Hf": 0.62}, "Te": {"effective_coordination_number": 2.86, "oxygen_bond_angstrom": 1.88, "share_of_its_oxygens_on_Si": 0.33, "share_of_its_oxygens_on_Hf": 0.33}}, "Si_O_Si_bridges": 45, "oxygens_on_one_Si": 6, "O_O_bonds": 0}, "structure_from_the_learned_potentials": {"cell_angstrom": [10.5, 10.5, 30.0], "elements": "O Si O Si O O O Si O O Si Si O O Si Si O Si O Si O O O O O O Si O O Si Si O Si O O O O O O O O O Si O Si Si Si Si O O O O O O O O Si Si O O O O Si Si O O Si O O O O Si O O Hf O Hf O O O O O O O Hf Hf O Hf O O O O O O O O O O O Hf O Hf O O O Hf Hf O Hf O Hf O O O O Hf O O O O O Hf Hf Hf O Hf O Hf O O O O O Hf Hf O Hf Hf Hf O Hf O Hf O O O O Nb O O O O O Te O O O Te O O O O Nb Nb O O Nb Nb Nb O O", "tags": "100110101110011100010110001110011100100000011001011110001000101100111110121121111111111222122111222222212111222122212121222111112221211222211122111111111111111111111111111", "positions_angstrom": [[5.576, 0.657, 11.994], [8.084, 5.656, 6.609], [2.458, 1.23, 7.805], [0.802, 1.597, 11.938], [4.254, 6.182, 9.921], [4.621, 7.228, 5.514], [2.606, 3.133, 9.809], [8.967, 0.831, 7.194], [3.797, 7.274, 12.389], [6.01, 8.03, 10.419], [3.162, 3.343, 11.311], [7.81, 8.662, 6.811], [7.625, 8.585, 8.444], [8.231, 6.579, 10.559], [2.454, 8.132, 12.097], [6.632, 9.235, 9.54], [8.011, 5.58, 8.238], [2.859, 3.557, 5.776], [8.404, 7.239, 6.282], [6.975, 7.129, 11.369], [5.014, 1.647, 7.252], [7.704, 8.167, 12.383], [10.041, 2.614, 12.018], [6.356, 9.006, 6.179], [0.539, 3.223, 7.974], [4.599, 8.04, 7.978], [5.965, 2.069, 11.274], [9.213, 4.279, 10.23], [5.949, 5.942, 11.971], [5.016, 5.669, 5.928], [3.93, 6.607, 8.404], [8.058, 5.197, 20.53], [1.244, 7.403, 9.262], [3.169, 4.879, 11.795], [9.648, 1.973, 6.245], [4.716, 5.544, 7.506], [0.848, 0.836, 10.508], [10.43, 6.488, 8.962], [6.643, 5.344, 5.844], [5.637, 10.237, 8.767], [2.336, 6.854, 8.162], [2.965, 3.714, 7.388], [6.07, 1.26, 8.399], [7.393, 2.698, 11.701], [4.28, 6.027, 11.523], [10.417, 3.417, 6.455], [4.815, 8.59, 6.448], [8.431, 9.511, 11.776], [9.85, 0.458, 8.488], [7.471, 10.146, 10.609], [8.74, 10.409, 13.061], [2.202, 2.37, 12.151], [1.769, 7.389, 10.809], [3.967, 4.629, 5.181], [7.546, 1.38, 7.752], [0.984, 8.976, 9.053], [9.961, 0.185, 14.121], [3.644, 0.997, 6.663], [3.87, 9.921, 6.233], [9.304, 4.615, 6.224], [4.71, 3.016, 11.641], [1.226, 3.705, 5.473], [9.046, 5.721, 9.473], [8.792, 3.592, 11.662], [8.76, 9.914, 6.406], [3.258, 1.998, 5.417], [0.078, 10.152, 9.694], [10.377, 2.558, 19.034], [5.961, 2.177, 9.675], [8.465, 4.673, 12.806], [9.776, 9.325, 10.872], [2.073, 2.758, 8.34], [1.262, 0.099, 20.443], [3.215, 9.137, 22.997], [3.56, 4.421, 15.58], [8.756, 7.855, 21.2], [1.462, 8.023, 23.282], [10.043, 4.925, 18.948], [1.33, 7.868, 21.208], [6.469, 2.54, 19.154], [2.125, 8.429, 16.5], [0.41, 5.713, 14.536], [4.91, 9.371, 14.123], [7.746, 7.89, 17.253], [3.054, 1.312, 20.611], [6.766, 4.647, 13.928], [6.216, 7.078, 19.068], [10.213, 0.11, 24.385], [8.462, 4.208, 24.811], [4.961, 4.207, 24.819], [2.646, 5.756, 18.568], [8.464, 1.402, 24.76], [1.465, 9.462, 24.809], [1.377, 5.242, 20.715], [8.464, 2.627, 20.994], [7.042, 2.867, 14.75], [10.212, 9.137, 22.996], [8.462, 9.459, 24.811], [4.962, 6.65, 24.762], [3.214, 5.357, 24.387], [10.21, 1.36, 22.801], [3.215, 0.106, 24.388], [1.46, 6.651, 24.754], [2.605, 6.26, 15.64], [1.459, 1.403, 24.758], [10.309, 1.523, 20.691], [1.446, 4.033, 19.024], [1.379, 4.117, 16.935], [6.713, 0.108, 24.388], [3.215, 3.888, 22.996], [8.461, 2.772, 23.285], [6.02, 1.129, 16.876], [6.709, 3.888, 22.998], [3.214, 1.36, 22.805], [4.963, 9.458, 24.815], [5.157, 8.851, 19.234], [6.707, 6.611, 22.806], [4.967, 7.92, 21.133], [6.71, 9.139, 22.995], [1.533, 2.609, 21.182], [10.212, 6.61, 22.801], [8.461, 8.023, 23.285], [6.711, 5.356, 24.389], [2.946, 6.55, 20.583], [4.583, 5.288, 20.719], [10.258, 9.058, 20.266], [7.061, 5.983, 15.293], [6.286, 6.167, 20.802], [1.466, 4.209, 24.811], [3.214, 6.611, 22.804], [4.966, 1.401, 24.764], [3.107, 2.704, 19.147], [8.464, 6.648, 24.755], [8.487, 3.705, 19.056], [9.952, 6.183, 20.607], [10.214, 3.886, 22.996], [4.963, 8.02, 23.286], [1.464, 2.772, 23.284], [10.214, 5.357, 24.384], [4.942, 8.201, 17.261], [6.908, 1.192, 20.724], [4.962, 1.85, 21.166], [4.962, 2.77, 23.288], [6.711, 1.362, 22.804], [10.35, 9.409, 15.068], [2.999, 9.666, 11.872], [3.23, 8.063, 19.162], [9.212, 8.956, 16.842], [4.805, 4.509, 14.121], [4.212, 2.987, 16.789], [6.552, 10.105, 19.711], [4.116, 0.348, 18.969], [10.268, 7.443, 19.169], [4.087, 0.167, 13.216], [7.329, 4.958, 17.858], [9.9, 9.816, 18.282], [0.741, 0.574, 13.194], [0.389, 3.977, 15.307], [8.907, 0.097, 20.705], [8.035, 10.192, 16.016], [2.027, 3.504, 14.535], [1.47, 8.071, 13.372], [1.079, 7.473, 15.162], [6.55, 6.404, 17.101], [8.431, 2.551, 17.301], [4.715, 5.745, 16.838], [3.317, 7.205, 17.35], [7.749, 1.595, 15.955], [4.929, 1.935, 18.138], [10.152, 7.323, 16.344], [9.513, 1.482, 14.974]]}, "structure_after_r2SCAN": {"cell_angstrom": [10.5, 10.5, 30.0], "elements": "O Si O Si O O O Si O O Si Si O O Si Si O Si O Si O O O O O O Si O O Si Si O Si O O O O O O O O O Si O Si Si Si Si O O O O O O O O Si Si O O O O Si Si O O Si O O O O Si O O Hf O Hf O O O O O O O Hf Hf O Hf O O O O O O O O O O O Hf O Hf O O O Hf Hf O Hf O Hf O O O O Hf O O O O O Hf Hf Hf O Hf O Hf O O O O O Hf Hf O Hf Hf Hf O Hf O Hf O O O O Nb O O O O O Te O O O Te O O O O Nb Nb O O Nb Nb Nb O O", "tags": "100110101110011100010110001110011100100000011001011110001000101100111110121121111111111222122111222222212111222122212121222111112221211222211122111111111111111111111111111", "positions_angstrom": [[5.545, 0.663, 11.972], [8.084, 5.656, 6.609], [2.458, 1.23, 7.805], [0.792, 1.673, 11.931], [4.264, 6.216, 9.926], [4.621, 7.228, 5.514], [2.625, 3.128, 9.804], [8.967, 0.831, 7.194], [3.733, 7.299, 12.411], [6.0, 8.078, 10.426], [3.179, 3.366, 11.311], [7.81, 8.662, 6.811], [7.625, 8.585, 8.444], [8.216, 6.633, 10.536], [2.402, 8.172, 12.091], [6.644, 9.256, 9.537], [8.011, 5.58, 8.238], [2.859, 3.557, 5.776], [8.404, 7.239, 6.282], [6.973, 7.182, 11.363], [5.014, 1.647, 7.252], [7.718, 8.21, 12.376], [10.057, 2.715, 12.002], [6.356, 9.006, 6.179], [0.539, 3.223, 7.974], [4.599, 8.04, 7.978], [5.964, 2.078, 11.271], [9.173, 4.314, 10.233], [5.928, 6.022, 11.977], [5.016, 5.669, 5.928], [3.93, 6.607, 8.404], [7.979, 5.7, 20.495], [1.24, 7.404, 9.261], [3.154, 4.908, 11.763], [9.648, 1.973, 6.245], [4.716, 5.544, 7.506], [0.844, 0.88, 10.507], [10.43, 6.488, 8.962], [6.643, 5.344, 5.844], [5.637, 10.237, 8.767], [2.336, 6.854, 8.162], [2.965, 3.714, 7.388], [6.07, 1.26, 8.399], [7.432, 2.63, 11.64], [4.251, 6.076, 11.533], [10.417, 3.417, 6.455], [4.815, 8.59, 6.448], [8.432, 9.562, 11.774], [9.85, 0.458, 8.488], [7.484, 10.178, 10.589], [8.68, 10.499, 13.042], [2.214, 2.409, 12.163], [1.746, 7.39, 10.809], [3.967, 4.629, 5.181], [7.546, 1.38, 7.752], [0.984, 8.976, 9.053], [9.859, 0.397, 14.107], [3.644, 0.997, 6.663], [3.87, 9.921, 6.233], [9.304, 4.615, 6.224], [4.734, 3.057, 11.662], [1.226, 3.705, 5.473], [9.034, 5.747, 9.478], [8.751, 3.621, 11.663], [8.76, 9.914, 6.406], [3.258, 1.998, 5.417], [0.093, 10.172, 9.702], [10.282, 3.023, 19.002], [5.912, 2.178, 9.669], [8.349, 4.71, 12.777], [9.788, 9.367, 10.888], [2.073, 2.758, 8.34], [1.156, 0.597, 20.446], [3.119, 9.682, 22.964], [3.503, 4.751, 15.614], [8.664, 8.368, 21.163], [1.367, 8.568, 23.249], [9.992, 5.401, 18.95], [1.22, 8.377, 21.159], [6.477, 3.001, 19.136], [2.002, 8.746, 16.447], [0.291, 5.916, 14.591], [4.895, 9.322, 14.03], [7.677, 8.266, 17.262], [2.951, 1.775, 20.575], [6.682, 4.903, 13.946], [6.079, 7.527, 19.022], [10.118, 0.655, 24.352], [8.366, 4.753, 24.778], [4.865, 4.752, 24.785], [2.578, 6.177, 18.584], [8.369, 1.947, 24.727], [1.37, 10.007, 24.776], [1.29, 5.758, 20.73], [8.395, 3.139, 20.985], [6.897, 3.1, 14.736], [10.117, 9.683, 22.963], [8.366, 10.005, 24.778], [4.867, 7.196, 24.728], [3.119, 5.902, 24.354], [10.114, 1.906, 22.767], [3.119, 0.652, 24.355], [1.364, 7.197, 24.721], [2.5, 6.558, 15.656], [1.363, 1.948, 24.724], [10.214, 2.028, 20.677], [1.378, 4.475, 19.081], [1.369, 4.443, 16.971], [6.618, 0.653, 24.354], [3.12, 4.433, 22.963], [8.366, 3.317, 23.252], [5.988, 1.492, 16.952], [6.613, 4.434, 22.964], [3.119, 1.906, 22.772], [4.868, 10.004, 24.781], [5.049, 9.32, 19.166], [6.612, 7.156, 22.772], [4.895, 8.454, 21.096], [6.615, 9.684, 22.962], [1.432, 3.137, 21.124], [10.117, 7.155, 22.768], [8.366, 8.568, 23.252], [6.616, 5.902, 24.356], [2.864, 7.048, 20.57], [4.508, 5.796, 20.751], [10.161, 9.564, 20.217], [6.98, 6.291, 15.264], [6.208, 6.678, 20.775], [1.37, 4.755, 24.778], [3.118, 7.156, 22.77], [4.871, 1.947, 24.73], [3.046, 3.158, 19.138], [8.369, 7.194, 24.722], [8.423, 4.179, 19.024], [9.865, 6.686, 20.571], [10.118, 4.431, 22.963], [4.867, 8.566, 23.253], [1.369, 3.317, 23.25], [10.118, 5.903, 24.351], [4.824, 8.643, 17.194], [6.86, 1.658, 20.699], [4.881, 2.269, 21.06], [4.866, 3.316, 23.255], [6.616, 1.908, 22.77], [10.258, 9.668, 15.11], [2.987, 9.688, 11.83], [3.143, 8.501, 19.113], [9.206, 9.291, 16.909], [4.724, 4.818, 14.135], [4.244, 3.391, 16.851], [6.405, 10.652, 19.598], [3.931, 0.756, 18.951], [10.119, 7.948, 19.103], [4.075, 0.149, 13.184], [7.251, 5.413, 17.853], [9.877, 10.319, 18.258], [0.681, 0.686, 13.202], [0.367, 4.202, 15.38], [8.801, 0.6, 20.666], [8.012, 10.533, 16.128], [1.997, 3.77, 14.584], [1.374, 8.202, 13.331], [0.951, 7.709, 15.166], [6.474, 6.824, 17.048], [8.4, 3.034, 17.218], [4.623, 6.152, 16.825], [3.239, 7.587, 17.321], [7.695, 1.936, 15.987], [4.898, 2.322, 18.206], [10.053, 7.589, 16.364], [9.377, 1.74, 14.864]]}, "run_times": ["melt and quench of 2 cells with the learned potential PET-MAD, 64 runs (171 atoms): 3,088 to 7,959 s each on 4 vCPUs (AMD EPYC, Intel Xeon).", "r²SCAN relaxation, 128 runs (171 atoms): 127 to 1,144 s each on 16 vCPUs (AMD EPYC, Intel Xeon).", "HSE06 single point, 4 runs (171 atoms): 452 to 833 s each on 16 vCPUs (AMD EPYC, Intel Xeon)."]}